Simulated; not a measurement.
{"title": "First ligand exchange, on hydroxylated β-Ga₂O₃(010), with 5.8 terminal OH and 5.8 bridging OH per nm²: WF₆ binds at O–H and loses F as HF", "sort": "first ligand exchange", "process": "Steps of this sort occur in a precursor's half-cycle of atomic layer deposition. These molecules and this surface are one of many combinations that were calculated for comparison, and need not be a working process.", "equation": "O–H* + WF₆ → O–WF₅* + HF", "notation": "A star marks what is bound to the surface.", "surface": "hydroxylated β-Ga₂O₃(010), with 5.8 terminal OH and 5.8 bridging OH per nm²", "molecules": ["WF₆, tungsten hexafluoride", "HF, hydrogen fluoride"], "series": [{"series": "on several surfaces: WF₆ binds at X–H and loses F as HF", "what_changes": "the surface", "here": "hydroxylated β-Ga₂O₃(010), with 5.8 terminal OH and 5.8 bridging OH per nm²"}], "method": {"slab": "The slab was cut from the bulk crystal, with 6 planes, of which the lowest 2 are held. Water was split on it, at places that were sought with the learned potential PET-MAD and ranked in r²SCAN+rVV10. Its back has the same ending, which is held too. The cell has r²SCAN+rVV10's own lattice constants. For this record DFT relaxed all but the 64 held atoms of the slab's 168 (Ga₄₈H₃₂O₈₈), in a periodic cell of 11.59 by 12.21 Å at 104° (1.37 nm²) that is 27.5 Å high.", "dft": "Plane-wave PAW DFT in our DFT code, with a cutoff of 570 eV (around which the plane waves fade out), the Γ point alone, Gaussian smearing of 0.01 eV and a dipole correction. Each gas is one molecule in a box, at the same cutoff. Structures were converged on r²SCAN+rVV10's own forces, to 0.03 eV/Å unless a doubt says otherwise, by our optimiser, in which a learned potential only chooses the next point. Each energy is then a single point with a search for lower electronic states, magnetic ones included. The values in HSE06-D3(BJ), rev-vdW-DF2, RPBE and ωB97M-V are such single points on r²SCAN+rVV10's structures, and not those methods' own minima or saddles. RPBE has no dispersion term, so can put a state that dispersion binds, as it does a large adsorbed molecule, far too high.", "search": "Paths were searched with the potential PET-MAD (PET-MAD-S 1.6, learned from r²SCAN without spin), with D3(BJ) added. From 32 choices of reacting atoms it relaxed 224 poses with the bonds half made, tried to climb from 37 of them to saddles, and drove the bonds from 20 other starts, and found 26 paths, repeats included. The choices were of these sorts: at an OH bonded to one Ga, with that group's own hydrogen; at an OH bonded to one Ga, with the proton of a neighbour, an OH bonded to one Ga; at an OH bonded to one Ga, with the proton of a neighbour, an OH bonded to two Ga; at an OH bonded to two Ga, with that group's own hydrogen, from a start that also touches an OH bonded to one Ga; at an OH bonded to one Ga, with that group's own hydrogen, from a start that also touches an OH bonded to two Ga. A second learned potential made 188 further searches for saddles and relaxed 200 poses of the adsorbed gas. The path that is given began as the second potential's proposal. 8 of the lowest paths were then tried in DFT. Each saddle has a negative curvature in DFT, and was followed down on both sides. A lower path, or another reaction altogether, may exist. Any barrier between the gas and the path's start wasn't searched for in DFT.", "zero_point_terms": "They are harmonic, from the vibrations of 13 atoms at and around the reacting bonds, with all the others held. Each is for r²SCAN+rVV10's own states, and needn't suit a method whose value is between others.", "warnings": "The optimiser's points go through the program's interface for dynamics, which can warn of a trajectory's energy whenever the search jumps to an unrelated structure. A real change of electronic state at a given structure shows against its single point, and is then listed as a doubt."}, "known_errors": ["This sort of step missed our check against measurements. Against 4 measured apparent activation energies, of silanes with silica's OH and of water with Al–CH₃, with zero-point terms added, r²SCAN+rVV10 was off by 0.27 eV on average (31% of their mean size), and too low in 2. On the same structures the error was 0.26 eV (30%) in HSE06-D3(BJ), 0.28 eV (33%) in rev-vdW-DF2, 0.48 eV (56%) in RPBE. Of 5 differences over 0.3 eV between those cases, r²SCAN+rVV10 had the right sign in 3, and was off by 0.45 eV (55%) on average. One reference was measured in supercritical CO₂, and one is our slope through two measured rates. No barrier of a metal precursor, or on a nitride, was checked. As a rough test of energies, one molecule's ligand exchanges in r²SCAN+rVV10 released this share of a whole cycle's measured heat, which includes the film's condensation: 72% for Al₂O₃.", "In 97 random steps of this kind, searched with one potential, a second search with twice the tries found a path more than 0.1 eV lower, or one with no barrier, in 16, where barriers averaged 0.9 eV. Three slower ones hadn't ended, and neither search can find a mechanism that wasn't among its routes.", "On our structures, mostly of non-metals, VASP's single points repeated 133 of r²SCAN+rVV10's barriers to 0.008 eV on average (1% of their mean size), and 159 reaction energies to 0.012 eV (1%). A finer k-mesh moved such values by under 0.01 eV on average (under 1%), and by 0.17 eV at most.", "Energies are electronic ones, extrapolated to no smearing, with no zero-point, thermal or entropy terms and no spin–orbit coupling. They hold for this slab and coverage, and the slab's size wasn't varied for this case."], "doubts": ["Some of these results are doubtful; see the notes after them."], "reacting_bonds": {"site_and_mechanism": "at an OH bonded to one Ga, with the proton of a neighbour, an OH bonded to one Ga", "bonds_to_form": ["H163–F171", "W169–O160"], "bonds_to_break": ["O157–H163"], "pairs_that_the_search_drew_together": ["H165–O157"], "bonds_free_to_break_or_stay": ["W169–F171", "O160–H165"]}, "outcome": "Two saddles were found on the path. The path's largest rise is from intermediate 2 to the products apart.", "values": [{"quantity": "barrier", "definition": "The energy of saddle 1 less that of the adsorbed complex. It's the path's largest rise from a minimum to a later saddle. The path itself starts 0.44 eV above the latter, and no barrier between those two was calculated.", "eV": {"r²SCAN+rVV10": 0.61, "HSE06-D3(BJ)": 0.58, "rev-vdW-DF2": 0.58, "RPBE": 0.6, "ωB97M-V": 0.68}, "agreement": "The slab's 4 methods with dispersion span 0.10 eV, or 16% of r²SCAN+rVV10's value.", "zero_point_term_to_add_eV": {"r²SCAN+rVV10": -0.09}}, {"quantity": "saddle's energy from the gas", "definition": "The energy of saddle 1 less that of the reactants apart. It's negative where the saddle lies below the gas's level.", "eV": {"r²SCAN+rVV10": -0.52, "HSE06-D3(BJ)": -0.44, "rev-vdW-DF2": -0.18, "RPBE": 0.85, "ωB97M-V": -0.41}, "agreement": "The slab's 4 methods with dispersion agree on the sign, and span 0.34 eV, or 65% of r²SCAN+rVV10's value. RPBE, without dispersion, has the opposite sign to r²SCAN+rVV10.", "zero_point_term_to_add_eV": {"r²SCAN+rVV10": -0.06}}, {"quantity": "reverse barrier, out of an earlier well", "definition": "The energy of saddle 1 less that of intermediate 2. It's the largest such rise on the way back from the path's end. In RPBE, another of the path's saddles or minima gives a larger value, which is the one given. Intermediate 2 comes before the step's own change is complete, and from the path's end back to it the largest rise is only 0.13 eV in r²SCAN+rVV10.", "eV": {"r²SCAN+rVV10": 0.75, "HSE06-D3(BJ)": 0.81, "rev-vdW-DF2": 0.73, "RPBE": 0.87, "ωB97M-V": 0.77}, "agreement": "The slab's 4 methods with dispersion span 0.08 eV, or 11% of r²SCAN+rVV10's value.", "zero_point_term_to_add_eV": {"r²SCAN+rVV10": -0.08}}, {"quantity": "largest rise", "definition": "Each method's own largest rise from one state to a later one, between the reactants and the products, among the states that it calculated. In r²SCAN+rVV10 it's from intermediate 2 to the products apart.", "eV": {"r²SCAN+rVV10": 0.78, "HSE06-D3(BJ)": 0.58, "rev-vdW-DF2": 0.58, "RPBE": 0.85, "ωB97M-V": 0.68}, "agreement": "The slab's 4 methods with dispersion span 0.20 eV, or 26% of r²SCAN+rVV10's value.", "zero_point_term_to_add_eV": {"r²SCAN+rVV10": -0.09}}, {"quantity": "adsorption energy", "definition": "The energy of the adsorbed complex less that of the reactants apart. It's negative where the gas binds, before it reacts. Only places near the reacting sites were searched.", "eV": {"r²SCAN+rVV10": -1.14, "HSE06-D3(BJ)": -1.02, "rev-vdW-DF2": -0.76, "RPBE": 0.25, "ωB97M-V": -1.09}, "agreement": "The slab's 4 methods with dispersion agree on the sign, and span 0.38 eV, or 33% of r²SCAN+rVV10's value. RPBE, without dispersion, has the opposite sign to r²SCAN+rVV10.", "zero_point_term_to_add_eV": {"r²SCAN+rVV10": 0.04}}, {"quantity": "reaction energy", "definition": "The energy of the products apart less that of the reactants apart. It's negative where the step releases energy. The surface after was relaxed from this path's end, and may not be in its lowest form.", "eV": {"r²SCAN+rVV10": -0.49, "HSE06-D3(BJ)": -0.66, "rev-vdW-DF2": -0.35, "RPBE": 0.25, "ωB97M-V": -0.56}, "agreement": "The slab's 4 methods with dispersion agree on the sign, and span 0.31 eV, or 63% of r²SCAN+rVV10's value. RPBE, without dispersion, has the opposite sign to r²SCAN+rVV10.", "zero_point_term_to_add_eV": {"r²SCAN+rVV10": -0.07}}, {"quantity": "reaction energy to the lowest product found", "definition": "The same equation's energy, to the lowest product of a separate search over sites and conformers, which a learned potential proposed and DFT relaxed. No path to that product was calculated. This case's series take this value. Its route or site, before it relaxed: at an OH bonded to one Ga, with that group's own hydrogen. In it O154 is bonded to W169 and Ga126; W169 is bonded to O154, F172, F174, F173, F171 and F175.", "eV": {"r²SCAN+rVV10": -0.9, "HSE06-D3(BJ)": -1.05, "rev-vdW-DF2": -0.73, "RPBE": -0.02, "ωB97M-V": -0.97}, "agreement": "The slab's 4 methods with dispersion agree on the sign, and span 0.32 eV, or 36% of r²SCAN+rVV10's value."}, {"quantity": "reaction energy before anything leaves", "definition": "The energy of the path's end less that of the reactants apart.", "eV": {"r²SCAN+rVV10": -1.05, "HSE06-D3(BJ)": -1.15, "rev-vdW-DF2": -0.85, "RPBE": -0.01, "ωB97M-V": -0.95}, "agreement": "The slab's 4 methods with dispersion agree on the sign, and span 0.30 eV, or 29% of r²SCAN+rVV10's value.", "zero_point_term_to_add_eV": {"r²SCAN+rVV10": -0.02}}, {"quantity": "desorption energy of what leaves", "definition": "The energy of the products apart less that of the path's end. It includes the surface's relaxation afterwards, and no barrier to it was searched for.", "eV": {"r²SCAN+rVV10": 0.55, "HSE06-D3(BJ)": 0.49, "rev-vdW-DF2": 0.49, "RPBE": 0.26, "ωB97M-V": 0.39}, "agreement": "The slab's 4 methods with dispersion agree on the sign, and span 0.16 eV, or 29% of r²SCAN+rVV10's value. RPBE, without dispersion, has the same sign as r²SCAN+rVV10.", "zero_point_term_to_add_eV": {"r²SCAN+rVV10": -0.05}}], "rate_constants": {"about": "log₁₀ of rates in s⁻¹ over one saddle at one site, by harmonic transition-state theory. Each takes its method's energies, and r²SCAN+rVV10's quantum vibrations of the atoms that the zero-point terms cover, with those under 50 cm⁻¹ raised to that. The spread is that of the methods with dispersion. It isn't the whole error, since tunnelling, other paths, anharmonic motion and the other atoms' entropy are left out. None is given where a barrier is too low for the theory, or from a molecule that the method binds by under 3kT. They haven't been checked against measurements, and aren't rates of growth or etching.", "tables": [{"of": "From the gas over saddle 1. It's for a free site and an ideal gas at 1 Torr, and holds while adsorbed molecules mostly desorb again. None is given where they would mostly fill the site.", "rates": [{"celsius": 100, "log10_per_second": {"r²SCAN+rVV10": null, "HSE06-D3(BJ)": null, "rev-vdW-DF2": 3.2, "RPBE": -10.8, "ωB97M-V": null}}, {"celsius": 200, "log10_per_second": {"r²SCAN+rVV10": null, "HSE06-D3(BJ)": null, "rev-vdW-DF2": 2.6, "RPBE": -8.5, "ωB97M-V": null}}, {"celsius": 300, "log10_per_second": {"r²SCAN+rVV10": null, "HSE06-D3(BJ)": 4.4, "rev-vdW-DF2": 2.2, "RPBE": -6.9, "ωB97M-V": 4.2}}, {"celsius": 400, "log10_per_second": {"r²SCAN+rVV10": null, "HSE06-D3(BJ)": 3.8, "rev-vdW-DF2": 2.0, "RPBE": -5.8, "ωB97M-V": 3.6}}]}, {"of": "From the adsorbed complex over saddle 1. The molecule can desorb instead, so this doesn't rank gases by how readily they react. Another stretch of the step rises by more than this barrier, so the whole step can be slower.", "rates": [{"celsius": 100, "log10_per_second": {"r²SCAN+rVV10": 5.5, "HSE06-D3(BJ)": 6.0, "rev-vdW-DF2": 6.0, "RPBE": null, "ωB97M-V": 4.6}, "spread_in_decades": 1.4}, {"celsius": 200, "log10_per_second": {"r²SCAN+rVV10": 7.0, "HSE06-D3(BJ)": 7.3, "rev-vdW-DF2": 7.4, "RPBE": null, "ωB97M-V": 6.3}, "spread_in_decades": 1.1}, {"celsius": 300, "log10_per_second": {"r²SCAN+rVV10": 7.9, "HSE06-D3(BJ)": 8.2, "rev-vdW-DF2": 8.2, "RPBE": null, "ωB97M-V": 7.3}, "spread_in_decades": 0.9}, {"celsius": 400, "log10_per_second": {"r²SCAN+rVV10": 8.6, "HSE06-D3(BJ)": 8.8, "rev-vdW-DF2": 8.9, "RPBE": null, "ωB97M-V": 8.1}, "spread_in_decades": 0.8}]}, {"of": "Backwards from intermediate 2 over saddle 1. In RPBE another saddle or minimum gives a larger rise, so there the step is probably slower.", "rates": [{"celsius": 100, "log10_per_second": {"r²SCAN+rVV10": 3.9, "HSE06-D3(BJ)": 3.1, "rev-vdW-DF2": 4.1, "RPBE": null, "ωB97M-V": 3.5}, "spread_in_decades": 1.0}, {"celsius": 200, "log10_per_second": {"r²SCAN+rVV10": 5.8, "HSE06-D3(BJ)": 5.2, "rev-vdW-DF2": 6.1, "RPBE": null, "ωB97M-V": 5.6}, "spread_in_decades": 0.9}, {"celsius": 300, "log10_per_second": {"r²SCAN+rVV10": 7.1, "HSE06-D3(BJ)": 6.6, "rev-vdW-DF2": 7.3, "RPBE": null, "ωB97M-V": 6.9}, "spread_in_decades": 0.7}, {"celsius": 400, "log10_per_second": {"r²SCAN+rVV10": 8.1, "HSE06-D3(BJ)": 7.6, "rev-vdW-DF2": 8.2, "RPBE": null, "ωB97M-V": 7.9}, "spread_in_decades": 0.6}]}]}, "notes": ["Where two minima follow each other on the path, the saddle between them wasn't located. They can differ in conformation or in bonding.", "HSE06-D3(BJ)'s values are less sure, since the program warned of saddle 2 (dispersion reference change)."], "states": {"about": "All of these are r²SCAN+rVV10's, unless a key names another method. An atom's number is its place in the cell, and a bonded neighbour is any atom within about 1.3 times the sum of the covalent radii, which at a saddle can be a mere contact. Energies count from the surface before the step, with any arriving gas far away. An imaginary wavenumber is from DFT's curvature along a direction that the optimiser's model gave, so its size is a lower limit. Stiff vibrations are the harmonic ones above 1300 cm⁻¹, of the atoms around the reacting bonds alone. A slab's gap and edges are those of the whole thin slab at its k-points, surface states and underside included, so they aren't the material's own. Where a molecule has no bound empty level, its LUMO is a state of its box. The dipole is the whole cell's, and is positive where its positive end is on top.", "in_order": [{"state": "the surface before the step", "is": "a minimum", "lengths_Å": {"O157–H163": 0.97, "H165–O157": 2.26, "O160–H165": 0.97}, "stiff_vibrations_per_cm": [3590, 3764], "bonded_neighbours_Å": {"O157": "H163 0.97, Ga141 1.81", "O160": "H165 0.97, Ga144 1.80", "H163": "O157 0.97", "H165": "O160 0.97"}, "bader_charges_e": {"O157": -1.27, "O160": -1.25, "H163": 0.62, "H165": 0.6}, "gap_eV": {"r²SCAN+rVV10": 3.46, "HSE06-D3(BJ)": 4.69}, "band_edges_from_the_vacuum_eV": {"r²SCAN+rVV10": {"highest_filled": -6.92, "lowest_empty": -3.46}, "HSE06-D3(BJ)": {"highest_filled": -7.78, "lowest_empty": -3.09}}, "dipole_e_Å": -0.04}, {"state": "the arriving gas", "is": "a molecule of WF₆", "lengths_Å": {"W169–F171": 1.84}, "bonded_neighbours_Å": {"W169": "F175 1.84, F174 1.84, F173 1.84, F170 1.84, F171 1.84, F172 1.84", "F171": "W169 1.84"}, "bader_charges_e": {"W169": 3.51, "F171": -0.58}, "homo_lumo_gap_eV": {"r²SCAN+rVV10": 5.94, "HSE06-D3(BJ)": 7.39}}, {"state": "the adsorbed complex", "is": "a minimum off the path, the lowest that was found with the gas whole and none of the step's bonds parted, which may lie at another site", "energy_eV": -1.14, "lengths_Å": {"W169–F171": 1.86, "W169–O155": 2.05, "F175–Ga127": 2.06}, "stiff_vibrations_per_cm": [3604, 3767], "bonded_neighbours_Å": {"Ga127": "O129 1.88, O107 1.92, O135 1.93, O155 1.97, O112 1.99, F175 2.06", "O155": "H161 0.96, Ga127 1.97, W169 2.05", "W169": "F170 1.84, F172 1.85, F171 1.86, F173 1.87, F174 1.89, F175 2.02, O155 2.05", "F171": "W169 1.86", "F175": "W169 2.02, Ga127 2.06"}, "bader_charges_e": {"Ga127": 2.07, "O155": -1.2, "W169": 3.46, "F171": -0.63, "F175": -0.7, "sum over the atoms from the gas": -0.25}, "gap_eV": {"r²SCAN+rVV10": 2.74, "HSE06-D3(BJ)": 3.93}, "dipole_e_Å": -0.6, "other_bonds_since_the_reactants": "Ga127–F175 and O155–W169 formed"}, {"state": "the path's start", "is": "a minimum", "energy_eV": -0.7, "lengths_Å": {"H163–F171": 3.47, "W169–O160": 2.17, "O157–H163": 0.97, "H165–O157": 1.7, "W169–F171": 1.89, "O160–H165": 0.99}}, {"state": "saddle 1", "is": "a saddle", "energy_eV": -0.52, "lengths_Å": {"H163–F171": 3.25, "W169–O160": 2.01, "O157–H163": 0.98, "H165–O157": 1.16, "W169–F171": 1.92, "O160–H165": 1.26}, "angles_deg": {"O157–H163–F171": 82, "W169–F171–H163": 93, "F171–W169–O160": 78, "H165–O160–W169": 102}, "imaginary_wavenumber_per_cm": 339, "stiff_vibrations_per_cm": [1653, 3487], "bonded_neighbours_Å": {"O157": "H163 0.98, H165 1.16, Ga141 1.83", "O160": "H165 1.26, Ga144 1.84, W169 2.01", "H163": "O157 0.98", "H165": "O157 1.16, O160 1.26", "W169": "F173 1.85, F172 1.86, F174 1.87, F170 1.91, F175 1.92, F171 1.92, O160 2.01", "F171": "W169 1.92"}, "bader_charges_e": {"O157": -1.28, "O160": -1.21, "H163": 0.67, "H165": 0.65, "W169": 3.45, "F171": -0.67}, "gap_eV": {"r²SCAN+rVV10": 3.42, "HSE06-D3(BJ)": 4.61}, "dipole_e_Å": -0.78}, {"state": "intermediate 1", "is": "a minimum", "energy_eV": -1.24, "lengths_Å": {"H163–F171": 4.02, "W169–O160": 1.84, "O157–H163": 1.06, "H165–O157": 1.0, "W169–F171": 2.0, "O160–H165": 2.89}}, {"state": "intermediate 2", "is": "a minimum", "energy_eV": -1.27, "lengths_Å": {"H163–F171": 1.49, "W169–O160": 1.83, "O157–H163": 1.0, "H165–O157": 1.06, "W169–F171": 2.06, "O160–H165": 4.58}, "stiff_vibrations_per_cm": [1600, 2055, 2996], "bonded_neighbours_Å": {"O157": "H163 1.00, H165 1.06, Ga141 1.84", "O160": "Ga144 1.82, W169 1.83", "H163": "O157 1.00", "H165": "O157 1.06", "W169": "O160 1.83, F173 1.86, F172 1.88, F174 1.89, F170 1.91, F175 1.96, F171 2.06", "F171": "W169 2.06"}, "bader_charges_e": {"O157": -1.29, "O160": -1.12, "H163": 0.69, "H165": 0.67, "W169": 3.42, "F171": -0.72}, "gap_eV": {"r²SCAN+rVV10": 3.5, "HSE06-D3(BJ)": 4.73}, "dipole_e_Å": -0.98}, {"state": "saddle 2", "is": "a saddle", "energy_eV": -0.92, "lengths_Å": {"H163–F171": 1.23, "W169–O160": 1.81, "O157–H163": 1.12, "H165–O157": 1.02, "W169–F171": 2.77, "O160–H165": 4.42}, "angles_deg": {"O157–H163–F171": 177, "W169–F171–H163": 97, "F171–W169–O160": 71, "H165–O160–W169": 86}, "imaginary_wavenumber_per_cm": 96, "stiff_vibrations_per_cm": [1532, 1622, 2712], "bonded_neighbours_Å": {"O157": "H165 1.02, H163 1.12, Ga141 1.82", "O160": "W169 1.81, Ga144 1.85", "H163": "O157 1.12, F171 1.23", "H165": "O157 1.02", "W169": "O160 1.81, F172 1.84, F173 1.86, F174 1.87, F175 1.89, F170 1.90", "F171": "H163 1.23"}, "bader_charges_e": {"O157": -1.29, "O160": -1.1, "H163": 0.69, "H165": 0.67, "W169": 3.42, "F171": -0.77}, "gap_eV": {"r²SCAN+rVV10": 3.49, "HSE06-D3(BJ)": 4.7}, "dipole_e_Å": -0.83}, {"state": "the path's end", "is": "a minimum", "energy_eV": -1.05, "lengths_Å": {"H163–F171": 1.07, "W169–O160": 1.81, "O157–H163": 1.3, "H165–O157": 1.0, "W169–F171": 3.36, "O160–H165": 4.22}, "stiff_vibrations_per_cm": [1438, 1770, 3084], "bonded_neighbours_Å": {"O157": "H165 1.00, Ga141 1.81", "O160": "W169 1.81, Ga144 1.86", "H163": "F171 1.07", "H165": "O157 1.00", "W169": "O160 1.81, F172 1.83, F174 1.86, F175 1.86, F173 1.87, F170 1.89", "F171": "H163 1.07"}, "bader_charges_e": {"O157": -1.28, "O160": -1.11, "H163": 0.7, "H165": 0.65, "W169": 3.43, "F171": -0.77}, "gap_eV": {"r²SCAN+rVV10": 3.06, "HSE06-D3(BJ)": 4.25}, "dipole_e_Å": -0.73}, {"state": "the surface after the step", "is": "a minimum", "lengths_Å": {"W169–O160": 1.79, "H165–O157": 0.98, "O160–H165": 3.85}, "stiff_vibrations_per_cm": [3539], "bonded_neighbours_Å": {"O157": "H165 0.98, Ga141 1.80", "O160": "W169 1.79, Ga144 1.87", "H165": "O157 0.98", "W169": "O160 1.79, F175 1.84, F172 1.85, F173 1.87, F170 1.88, F174 1.88"}, "bader_charges_e": {"O157": -1.26, "O160": -1.09, "H165": 0.63, "W169": 3.43}, "gap_eV": {"r²SCAN+rVV10": 2.91, "HSE06-D3(BJ)": 4.1}, "band_edges_from_the_vacuum_eV": {"r²SCAN+rVV10": {"highest_filled": -7.69, "lowest_empty": -4.78}, "HSE06-D3(BJ)": {"highest_filled": -8.57, "lowest_empty": -4.46}}, "dipole_e_Å": -0.61}, {"state": "the leaving gas", "is": "a molecule of HF", "lengths_Å": {"H163–F171": 0.92}, "stiff_vibrations_per_cm": [4094], "bonded_neighbours_Å": {"H163": "F171 0.92", "F171": "H163 0.92"}, "bader_charges_e": {"H163": 0.72, "F171": -0.72}, "homo_lumo_gap_eV": {"r²SCAN+rVV10": 9.73, "HSE06-D3(BJ)": 10.74}}]}, "structures": {"about": "Positions in Å of the reacting groups and the atoms that hold them, with the vacuum along +z. The slab is periodic in its plane, so two bonded atoms may be printed a cell apart. The minima and saddles are r²SCAN+rVV10's.", "the path's start": "Ga141 1.27 12.90 15.79; Ga144 4.38 10.75 15.82; O157 1.55 11.90 17.27; O160 4.17 11.58 17.48; H163 0.71 11.75 17.74; H165 3.23 11.91 17.52; W169 4.45 10.78 19.47; F170 5.67 12.22 19.38; F171 3.25 9.57 18.66; F172 3.44 10.20 20.92; F173 5.73 10.28 20.72; F174 3.27 12.19 19.66; F175 5.63 9.79 18.40", "saddle 1": "Ga141 1.28 12.98 15.74; Ga144 4.37 10.75 15.87; O157 1.57 12.18 17.36; O160 3.90 11.55 17.46; H163 0.78 11.72 17.72; H165 2.67 11.85 17.46; W169 4.18 10.87 19.32; F170 5.71 12.01 19.31; F171 3.02 9.53 18.58; F172 2.90 10.58 20.65; F173 5.19 10.07 20.66; F174 3.42 12.56 19.58; F175 5.38 9.77 18.31", "saddle 2": "Ga141 1.27 12.93 15.79; Ga144 4.39 10.74 15.76; O157 1.02 12.16 17.42; O160 4.42 11.59 17.40; H163 1.55 11.22 17.75; H165 0.03 12.01 17.58; W169 4.36 11.37 19.19; F170 6.22 11.06 19.40; F171 2.13 10.19 18.05; F172 2.76 12.24 19.45; F173 4.12 10.82 20.96; F174 5.03 13.07 19.55; F175 4.41 9.51 18.91", "the path's end": "Ga141 1.28 12.88 15.81; Ga144 4.37 10.73 15.78; O157 1.11 12.03 17.40; O160 4.32 11.41 17.51; H163 1.46 10.81 17.70; H165 0.14 12.01 17.62; W169 4.38 11.34 19.32; F170 6.24 10.99 19.31; F171 1.76 9.81 17.89; F172 2.63 11.76 19.65; F173 4.56 11.16 21.17; F174 4.84 13.13 19.45; F175 4.12 9.49 19.29"}, "notes_on_the_results": {"doubts": ["Off the path, the search met a minimum at -1.44 eV in r²SCAN+rVV10, in which bonds have already changed (O157–H163 parted). So there may be an easier way, and no value counts from it.", "The path's start lies 0.44 eV above the adsorbed complex. No path up to it was converged, so a higher saddle may lie there. Or a much easier way may start from that complex."]}, "run_times": ["search for the step's paths with the learned potential PET-MAD and D3(BJ) (175 atoms): 10,292 s on 16 vCPUs (AMD EPYC).", "first guesses at the step's saddles with the learned potential PET-MAD and D3(BJ) (175 atoms): 621 s on 16 vCPUs (AMD EPYC).", "searches for saddles and their ends with a learned potential, and not DFT, 3 runs (175 atoms): 41 to 797 s each on one shared H100.", "turning groups about their bonds, with no energies: 5 s on 4 vCPUs (AMD EPYC).", "relaxations with a learned potential, and not DFT, 2 runs (173 to 175 atoms): 39 to 54 s each on one shared H100.", "checks of the proposed structures with the learned potential PET-MAD and D3(BJ), 2 runs (175 atoms): 88 to 965 s each on 8 vCPUs (AMD EPYC).", "r²SCAN+rVV10 relaxation in our DFT code, with the learned potential PET-MAD choosing the steps, 11 runs (168 to 175 atoms): 58 to 349 s each on 16 vCPUs (AMD EPYC, Intel Xeon).", "r²SCAN+rVV10 single point in our DFT code, with a search for lower electronic states, 17 runs (168 to 175 atoms): 78 to 419 s each on 16 vCPUs (AMD EPYC, Intel Xeon).", "r²SCAN+rVV10 relaxation of a molecule in our DFT code, with the learned potential PET-MAD choosing the steps, 2 runs (2 to 7 atoms): 19 to 42 s each on 8 vCPUs (AMD EPYC, Intel Xeon).", "r²SCAN+rVV10 single point of a molecule in our DFT code, with a search for lower electronic states, 2 runs (2 to 7 atoms): 31 to 44 s each on 8 vCPUs (AMD EPYC, Intel Xeon).", "r²SCAN+rVV10 search for saddles and their ends in our DFT code, with the learned potential PET-MAD choosing the steps, 3 runs (175 atoms): 1,476 to 6,872 s each on 16 vCPUs (AMD EPYC, Intel Xeon).", "search for the lowest product with the learned potential PET-MAD and D3(BJ) (175 atoms): 657 s on 16 vCPUs (AMD EPYC).", "rev-vdW-DF2 single point in our DFT code, with a search for lower electronic states, 2 runs (168 to 173 atoms): 79 to 384 s each on 16 vCPUs (AMD EPYC, Intel Xeon).", "RPBE single point in our DFT code, with a search for lower electronic states, 2 runs (168 to 173 atoms): 79 to 125 s each on 16 vCPUs (Intel Xeon).", "HSE06-D3(BJ) single point in our DFT code, with a search for lower electronic states, 2 runs (168 to 173 atoms): 17 to 21 s each on one H100.", "ωB97M-V single point in our DFT code, with a search for lower electronic states, 2 runs (168 to 173 atoms): 37 to 47 s each on one H100.", "rev-vdW-DF2 single point of a molecule in our DFT code, with a search for lower electronic states, 2 runs (2 to 7 atoms): 14 to 18 s each on 8 vCPUs (AMD EPYC, AMD EPYC 9755).", "RPBE single point of a molecule in our DFT code, with a search for lower electronic states, 2 runs (2 to 7 atoms): 9 to 11 s each on 8 vCPUs (AMD EPYC, AMD EPYC 9755).", "HSE06-D3(BJ) single point of a molecule in our DFT code, with a search for lower electronic states (7 atoms): 12 s on one H200.", "ωB97M-V single point of a molecule in our DFT code, with a search for lower electronic states (7 atoms): 14 s on one H200.", "HSE06-D3(BJ) single point of a molecule in our DFT code, with a search for lower electronic states (2 atoms): 47 s on 8 vCPUs (Intel Xeon).", "ωB97M-V single point of a molecule in our DFT code, with a search for lower electronic states (2 atoms): 131 s on 8 vCPUs (Intel Xeon).", "rev-vdW-DF2 single points on 6 structures in our DFT code, with a search for lower electronic states (175 atoms): 718 s on 16 vCPUs (Intel Xeon).", "RPBE single points on 6 structures in our DFT code, with a search for lower electronic states (175 atoms): 288 s on 16 vCPUs (AMD EPYC).", "HSE06-D3(BJ) single points on 6 structures in our DFT code, with a search for lower electronic states (175 atoms): 140 s on one H100.", "ωB97M-V single points on 6 structures in our DFT code, with a search for lower electronic states (175 atoms): 232 s on one H100.", "r²SCAN+rVV10 force constants by finite differences in our DFT code, 7 runs (168 to 175 atoms): 908 to 2,648 s each on 16 vCPUs (AMD EPYC, Intel Xeon).", "r²SCAN+rVV10 force constants by finite differences in our DFT code, 2 runs (2 to 7 atoms): 38 to 131 s each on 8 vCPUs (AMD EPYC, AMD EPYC 9755)."]}